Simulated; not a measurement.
{"formula": "SrCaPd2P2", "space_group": "P-3m1", "property": "optical response and colour of a metal", "method": {"name": "r²SCAN", "program": "dft", "known_error": "In our tests on 21 metals, its reflectance near 633 nm missed the measured one by 4 percentage points in the median, but by 19 to 28 in copper, TiN and AuAl₂, and in an earlier test by 38 in VN."}, "notes": ["The spectrum is that of independent particles, without local fields or spin–orbit coupling. The free electrons' damping isn't calculated, but taken as 0.1 eV. The transitions between bands are smeared by 0.1 eV, and their lifetimes, which would smooth peaks and dips, are left out.", "The lowest plasmon is taken as the first energy at which ε₁ rises through zero with an ε₂ under 2, or under 5 if that zero is sharp. The strongest peak of energy loss can lie far higher."], "values": {"unscreened_plasma_energy_of_free_electrons_eV": 4.98, "least_unscreened_plasma_energy_over_polarisations_eV": 0.94, "polarisation_of_plasmon_and_onset": "across c", "lowest_plasmon_eV": 3.55, "interband_onset_eV": null, "width_of_clear_window_above_plasmon_eV": 0.0, "reflectance_percent": {"450 nm": 40, "550 nm": 49, "633 nm": 50, "650 nm": 48}, "permittivity_at_633_nm": {"ε1": -0.86, "ε2": 12}, "dip_in_reflectance": {"wavelength_nm": 460, "reflectance_percent": 39}, "interband_ε2": {"0.5 eV": 0.47, "0.75 eV": 5.9, "1 eV": 21, "1.25 eV": 5.4, "1.5 eV": 2.9, "2 eV": 11, "3 eV": 6.1, "5 eV": 5.6}, "plasmonic_quality_−ε1/ε2_at_633_nm": 0.07, "colour_CIELAB": {"L*": 75, "a*": -1, "b*": 9, "C*": 9}, "sunlight_absorbed_by_an_opaque_piece_percent": 47, "daylight_through_a_10_nm_film_percent": 41, "width_of_hyperbolic_range_eV": 0.52, "absorption_of_a_small_sphere_in_water_um2_per_um3": {"400 to 700 nm": 28, "700 to 1350 nm": 6.4}, "mean_interband_ε2_from_800_to_2500_nm": 8.2}, "structure": {"cell": {"a": 4.098, "c": 8.642}, "sites": [["Sr", "1a", 0, 0, 0], ["Ca", "1b", 0, 0, 0.5], ["Pd", "2d", "1/3", "2/3", 0.2612], ["P", "2d", "1/3", "2/3", 0.7403]], "relaxed_in": "r²SCAN", "starting_structure": "a calculated one from the Alexandria database"}, "ground_state": {"method": "r²SCAN", "program": "dft", "energy_above_hull_meV_per_atom": 7, "magnetic_order": "none"}, "notes_on_the_results": {"notes": ["A reflectance is a flat surface's at normal incidence, and the colour is that of its mirror reflection in daylight. They and ε are means over polarisations. The film is free-standing, and the sunlight is AM1.5G. The sphere is far smaller than the wavelength, and a value for a range is a mean over photon energy. The dip is the lowest clear local minimum from 390 to 750 nm, and its place is only rough.", "The crystal is so anisotropic that the film is calculated from the whole tensor of ε, and not from its mean. The film's value is the daylight that passes through flat grains which are much wider than the wavelength, averaged over all their orientations, for unpolarised light that falls face on. A single crystal 10 nm thick would pass 38 to 46%, depending on its orientation. A film whose grains are far smaller than its thickness would pass 42%, by Bruggeman's effective medium. We haven't tested either model of the grains against a measured film, and grains of a size between them can give a value outside both.", "The free electrons' plasma energy is 4.98 eV (6.1 across c and 0.9 along c). The plasmon is given for light polarised across c, where the crystal conducts best. With the transitions between bands, the lowest plasmon lies at 3.55 eV, where that polarisation's ε₁ rises through zero and ε₂, with the free electrons' part, is 1.7. By axis, the lowest plasmons are: 3.55 eV across c and 0.42 eV along c.", "Up to 8 eV, the mean ε₂ of the transitions between bands has local peaks of 21 at 1.0 eV, 12 at 1.9 eV and 6.7 at 4.7 eV. For light polarised across c, the ε₂ of the transitions between bands is already over 1 at 0.3 eV, the lowest energy that is looked at, so no onset is given. It is over 1 at the plasmon, so no clear window, in which it would stay under 1, opens there.", "At 633 nm, by axis, ε is −5.7 + 13i across c and 8.7 + 8.4i along c. Depending on the polarisation, it reflects 57% across c and 34% along c, a contrast of 23 points.", "Between 0.5 and 5 eV, a small sphere of it in water absorbs with its most prominent peak at 3.25 eV, where its cross-section for each volume is 75 μm² per μm³ and ε is −2.4 + 2.9i for the polarisation that absorbs most. The sphere's plasmon needs ε₁ near −3.5 and a small ε₂.", "From 1.05 eV to 1.57 eV the crystal is hyperbolic: ε₁ is negative for one polarisation and positive for another, and in both larger in size than ε₂. The loss matters least at 1.36 eV, where ε is −18 + 5.5i across c and 12 + 0.42i along c. Its lower end is set by the negative ε₁, and just beyond it ε is −31 + 32i across c. Its upper end is set by the negative ε₁, and just beyond it ε is −6.0 + 6.1i across c. The next widest such range is from 0.46 to 0.81 eV."]}, "run_times": {"this_property": ["r²SCAN single point with independent-particle optics (6 atoms, 540 k-points, 57 empty bands, k·p interpolation between the k-points): 9.6 min on 4 vCPUs (AMD EPYC)."]}}